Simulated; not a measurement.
{"material": "TaNi₂Ga on β-Ga₂O₃(100)", "family": "contacts to zinc oxide and gallium oxide", "design": {"semiconductor": "beta-Ga2O3", "face": "(100)", "contact": "TaNi2Ga"}, "name": "TaNi₂Ga on β-Ga₂O₃(100)", "semiconductor": "beta-Ga2O3", "semiconductor_face": "(100)", "contact": "TaNi2Ga", "contact_structure": "relaxed from COD 1522471", "contact_space_group": "Fm-3m", "spin": "none, so any magnetic order is left out", "terminating_element": null, "segregated_element": null, "method": "Periodic cells of alternating semiconductor and contact, each with two interfaces and its own orientation of the contact, which takes the strain. The learned potential PET-MAD chose each cell's endings and arrangement. The DFT code then relaxed all but the semiconductor's middle in r²SCAN (PAW, 480 eV). A barrier joins r²SCAN's Fermi level to the bulk's HSE06 band edges through the electrostatic potential in that middle. It and the interface energy are means of the cell's two interfaces. The interface energy is against the bulk semiconductor and the strained contact, whose strain energy is the learned potential's, at the chemical potentials given, and against the pure element for any added atoms. A relaxation has settled once its forces are under 0.12 eV/Å and the next step promises under 0.03 eV, or once they are under 0.35 eV/Å and two steps have gained under 0.03 eV.", "check_against_measurements": {"summary": "This method failed its comparison with measurements on such contacts. Against published electron barriers of 28 contacts on ZnO and β-Ga₂O₃, it was 0.57 eV off (root mean square), and 0.28 eV too low on average. The difference between two contacts was 0.75 eV off, which is worse than the 0.25 eV of predicting none, as it makes barriers vary with the metal far more than measured ones do. Compounds and interface energies are unchecked. That comparison came before the search was made to favour stoichiometric faces, and a rerun of most of its cases was still worse than predicting none. The calculated gaps of ZnO and β-Ga₂O₃ are only 2.50 and 4.19 eV, against a measured 3.35 (as quoted in Allen's thesis, University of Canterbury, 2008) and 4.88 (as quoted by Mock et al., Physical Review B 96, 245205, 2017), so hole barriers are probably too low. So these values are this method's, and aren't known to be a real contact's.", "properties": {}}, "notes": ["with one cell, the barrier is that of the arrangement found, and another search could give a different one", "every interface is clean and at 0 K; the search lets the outer 3 to 4 Å of each crystal mix, which for a reactive metal can take up most or all of the contact, as that may be only 11 Å thick", "the search is short and can miss the lowest arrangement, and the barriers have no image lowering or band bending", "the k-mesh is shifted to leave out the zone's centre, so states at a band's very edge aren't sampled; a negative barrier means that the Fermi level lies in the band, and its size is rough"], "caution": "Some of these results are doubtful; see the notes after them.", "electron_barrier_eV": 0.46, "hole_barrier_eV": 3.72, "hse06_band_gap_eV": 4.19, "interface_energy_J_per_m2": 0.97, "values_are": "means over the cells", "cells_without_a_result": 0, "barrier_standard_error_eV": 0.27, "barrier_standard_error_is": "from the 0.27 eV by which such a contact's cells usually scatter", "chemical_potentials_against_the_elements_eV": {"Ga": -0.49, "O": -3.15, "Ta": -0.49, "Ni": -0.25}, "cells": [{"contact_face": "(100)", "contact_strains_percent": [2.6, -1.9], "area_angstrom2": 35.3, "formula": "Ga37Ni16O44Ta9", "electron_barrier_eV": 0.46, "hole_barrier_eV": 3.72, "interface_energy_J_per_m2": 0.97, "k_mesh": [6, 4, 1], "largest_force_eV_per_angstrom": 0.094, "relaxation_settled": true, "thickest_mixed_layer_angstrom": 0.5, "contact_atoms": 34, "contact_atoms_over_3.6_angstrom_from_the_semiconductors": 21, "structure_from_the_learned_potential": {"lattice_angstrom": [[0.0, 5.808, 0.0], [-6.077, 0.0, 0.0], [2.687, -0.285, 35.489]], "species": ["Ga", "Ta", "Ga", "Ta", "Ni", "Ni", "Ni", "Ni", "Ga", "Ga", "Ga", "Ta", "O", "O", "O", "O", "Ga", "Ga", "Ga", "Ga", "O", "O", "O", "O", "O", "O", "O", "O", "Ga", "Ga", "Ga", "Ga", "O", "O", "O", "O", "Ga", "Ga", "Ga", "Ga", "O", "O", "O", "O", "O", "O", "O", "O", "Ga", "Ga", "Ga", "Ga", "O", "O", "O", "O", "Ga", "Ga", "Ga", "Ga", "O", "O", "O", "O", "O", "O", "O", "O", "Ga", "Ga", "Ga", "Ga", "O", "O", "O", "O", "Ga", "Ga", "O", "O", "Ta", "O", "O", "Ga", "Ga", "Ta", "Ni", "Ni", "Ni", "Ni", "Ta", "Ta", "Ga", "Ga", "Ni", "Ni", "Ni", "Ni", "Ta", "Ta", "Ga", "Ga", "Ni", "Ni", "Ni", "Ni"], "cartesian_positions_angstrom": [[-2.51, 2.947, -13.796], [-5.72, 2.953, -13.73], [-5.679, 0.037, -13.586], [-2.481, 0.048, -13.747], [-4.105, 1.546, -12.314], [-4.069, 4.344, -12.308], [-0.986, 1.469, -12.059], [-1.035, 4.411, -12.068], [-2.616, 2.927, -10.916], [-2.538, 0.05, -10.94], [-5.628, 2.968, -10.851], [-5.333, 0.044, -10.428], [-3.681, 0.052, -9.41], [-2.892, 2.881, -8.992], [-0.275, 0.084, -8.929], [-5.91, 2.913, -8.916], [-1.395, 2.916, -7.909], [-4.388, 2.925, -7.881], [-3.053, -0.047, -7.02], [-0.021, 5.729, -7.046], [-1.563, 4.528, -7.036], [-4.526, 4.542, -7.028], [-1.544, 1.345, -6.912], [-4.504, 1.338, -6.918], [-3.031, 0.154, -5.058], [0.005, 0.145, -5.095], [-3.038, 2.77, -4.931], [0.0, 2.77, -4.931], [-1.519, 1.561, -4.864], [-4.557, 1.561, -4.864], [-3.038, 4.38, -4.054], [0.0, 4.38, -4.054], [-1.519, 4.423, -3.02], [-4.557, 4.423, -3.02], [-1.519, 1.426, -2.931], [-4.557, 1.426, -2.931], [0.0, 1.469, -1.897], [-3.038, 1.469, -1.897], [-1.519, 4.288, -1.087], [-4.557, 4.288, -1.087], [0.0, 3.079, -1.02], [-3.038, 3.079, -1.02], [0.0, 5.69, -0.913], [-3.038, 5.69, -0.913], [-1.519, 4.504, 0.913], [-4.557, 4.504, 0.913], [-1.519, 1.308, 1.02], [-4.557, 1.308, 1.02], [0.0, 0.099, 1.087], [-3.038, 0.099, 1.087], [-1.519, 2.918, 1.897], [-4.557, 2.918, 1.897], [0.0, 2.961, 2.931], [-3.038, 2.961, 2.931], [0.0, 5.772, 3.02], [-3.038, 5.772, 3.02], [-4.557, 0.006, 4.054], [-1.519, 0.006, 4.054], [0.0, 2.826, 4.864], [-3.038, 2.826, 4.864], [-4.557, 1.616, 4.931], [-1.519, 1.616, 4.931], [-4.556, 4.232, 5.048], [-1.519, 4.236, 5.07], [-6.054, 3.056, 6.904], [-3.057, 3.05, 6.906], [-3.058, 5.669, 7.005], [-6.061, 5.647, 7.027], [-4.551, 4.447, 7.011], [-1.533, 4.465, 7.025], [-0.041, 1.467, 7.872], [-2.974, 1.465, 7.904], [-1.497, 1.514, 8.912], [-4.553, 4.326, 8.987], [-1.564, 4.387, 9.012], [-4.55, 1.439, 9.047], [-0.028, 4.401, 9.936], [-3.055, 4.34, 10.022], [-5.983, 2.948, 11.08], [-3.154, 2.829, 11.095], [-4.748, 1.607, 11.032], [-5.966, 5.819, 11.108], [-3.208, 5.751, 11.244], [-2.711, 2.775, 13.014], [-6.015, 5.478, 13.026], [-3.132, 5.841, 13.174], [-4.811, 1.651, 13.839], [-1.328, 1.168, 14.431], [-4.309, 4.102, 14.376], [-1.464, 4.259, 14.442], [-2.961, 2.541, 15.786], [-5.721, 5.642, 15.731], [-5.878, 2.713, 15.769], [-2.883, 5.54, 15.968], [-1.187, 1.238, 17.19], [-4.464, 4.013, 17.446], [-4.48, 1.273, 17.484], [-1.258, 4.094, 17.124], [-6.019, 2.669, 18.897], [-2.76, 5.574, 18.712], [-2.783, 2.666, 18.757], [-5.987, 5.548, 18.814], [-1.504, 4.2, 20.471], [-4.301, 1.128, 20.126], [-4.292, 4.213, 20.12], [-1.518, 1.14, 20.472]]}, "structure_relaxed_in_r2scan": {"lattice_angstrom": [[0.0, 5.808, 0.0], [-6.077, 0.0, 0.0], [2.777, -0.298, 35.129]], "species": ["Ga", "Ta", "Ga", "Ta", "Ni", "Ni", "Ni", "Ni", "Ga", "Ga", "Ga", "Ta", "O", "O", "O", "O", "Ga", "Ga", "Ga", "Ga", "O", "O", "O", "O", "O", "O", "O", "O", "Ga", "Ga", "Ga", "Ga", "O", "O", "O", "O", "Ga", "Ga", "Ga", "Ga", "O", "O", "O", "O", "O", "O", "O", "O", "Ga", "Ga", "Ga", "Ga", "O", "O", "O", "O", "Ga", "Ga", "Ga", "Ga", "O", "O", "O", "O", "O", "O", "O", "O", "Ga", "Ga", "Ga", "Ga", "O", "O", "O", "O", "Ga", "Ga", "O", "O", "Ta", "O", "O", "Ga", "Ga", "Ta", "Ni", "Ni", "Ni", "Ni", "Ta", "Ta", "Ga", "Ga", "Ni", "Ni", "Ni", "Ni", "Ta", "Ta", "Ga", "Ga", "Ni", "Ni", "Ni", "Ni"], "cartesian_positions_angstrom": [[-2.465, 2.924, -13.574], [-5.617, 2.929, -13.549], [-5.571, 0.016, -13.491], [-2.532, 0.019, -13.505], [-4.079, 1.531, -12.128], [-4.052, 4.312, -12.136], [-0.964, 1.403, -11.988], [-0.995, 4.439, -11.966], [-2.561, 2.912, -10.831], [-2.49, 0.026, -10.755], [-5.64, 2.937, -10.765], [-5.302, 0.021, -10.375], [-3.607, 0.004, -9.225], [-2.86, 2.875, -8.905], [-0.207, 0.133, -8.852], [-5.874, 2.951, -8.848], [-1.357, 2.933, -7.851], [-4.359, 2.946, -7.815], [-3.063, -0.034, -7.104], [-0.014, 5.729, -7.004], [-1.556, 4.543, -6.98], [-4.526, 4.538, -6.916], [-1.526, 1.358, -6.867], [-4.508, 1.352, -6.863], [-3.03, 0.159, -5.038], [0.004, 0.157, -5.045], [-3.038, 2.77, -4.931], [0.0, 2.77, -4.931], [-1.519, 1.561, -4.864], [-4.557, 1.561, -4.864], [-3.038, 4.38, -4.054], [0.0, 4.38, -4.054], [-1.519, 4.423, -3.02], [-4.557, 4.423, -3.02], [-1.519, 1.426, -2.931], [-4.557, 1.426, -2.931], [0.0, 1.469, -1.897], [-3.038, 1.469, -1.897], [-1.519, 4.288, -1.087], [-4.557, 4.288, -1.087], [0.0, 3.079, -1.02], [-3.038, 3.079, -1.02], [0.0, 5.69, -0.913], [-3.038, 5.69, -0.913], [-1.519, 4.504, 0.913], [-4.557, 4.504, 0.913], [-1.519, 1.308, 1.02], [-4.557, 1.308, 1.02], [0.0, 0.099, 1.087], [-3.038, 0.099, 1.087], [-1.519, 2.918, 1.897], [-4.557, 2.918, 1.897], [0.0, 2.961, 2.931], [-3.038, 2.961, 2.931], [0.0, 5.772, 3.02], [-3.038, 5.772, 3.02], [-4.557, 0.006, 4.054], [-1.519, 0.006, 4.054], [0.0, 2.826, 4.864], [-3.038, 2.826, 4.864], [-4.557, 1.616, 4.931], [-1.519, 1.616, 4.931], [-4.556, 4.225, 5.022], [-1.52, 4.23, 5.044], [-6.053, 3.049, 6.879], [-3.058, 3.046, 6.878], [-3.056, 5.67, 6.964], [-6.065, 5.649, 6.976], [-4.552, 4.447, 7.01], [-1.534, 4.464, 7.026], [-0.026, 1.454, 7.871], [-2.984, 1.459, 7.902], [-1.495, 1.501, 8.882], [-4.559, 4.336, 8.96], [-1.569, 4.386, 8.984], [-4.546, 1.442, 9.002], [-0.033, 4.379, 9.923], [-3.062, 4.378, 10.01], [-6.012, 2.925, 11.049], [-3.166, 2.853, 11.047], [-4.755, 1.6, 11.041], [-5.967, 5.8, 11.073], [-3.202, 5.784, 11.231], [-2.729, 2.818, 12.962], [-5.981, 5.491, 13.002], [-3.125, 5.868, 13.181], [-4.84, 1.729, 13.674], [-1.278, 1.171, 14.358], [-4.284, 4.115, 14.382], [-1.417, 4.254, 14.389], [-2.885, 2.54, 15.711], [-5.727, 5.622, 15.718], [-5.834, 2.673, 15.737], [-2.82, 5.543, 15.923], [-1.222, 1.206, 17.172], [-4.308, 4.05, 17.265], [-4.312, 1.18, 17.361], [-1.285, 4.086, 17.077], [-5.852, 2.641, 18.679], [-2.747, 5.532, 18.723], [-2.755, 2.638, 18.679], [-5.875, 5.519, 18.68], [-1.266, 4.051, 20.215], [-4.321, 1.14, 20.134], [-4.306, 4.122, 20.119], [-1.27, 1.204, 20.202]]}}], "notes_on_the_results": {"known_limit": "This design's search didn't favour stoichiometric faces.", "notes": ["in cell 1 one or more of the contact's atoms have at least four O neighbours, as in their oxide, which the mixed layer's thickness can miss; the barrier is that of this reacted interface", "the chemical potentials given are in the middle of the range that the two crystals allow; the search could add or remove atoms at those, as if from a reservoir, and the interface energy includes what that gained; had the two crystals been their only source, with pure elements left over, the same cells would give about 1.2 J/m², or less if those elements reacted in turn", "the valence edge is the highest level on the k-mesh, without spin–orbit coupling, so the gap and the hole barrier may be a little over this method's converged values"]}, "run_times": ["structure search with the learned potential PET-MAD (106 atoms): 461 s on 16 vCPUs (Intel Xeon).", "r²SCAN relaxation (106 atoms): 154 s on 16 vCPUs (AMD EPYC).", "r²SCAN single point (106 atoms): 292 s on 16 vCPUs (AMD EPYC)."]}